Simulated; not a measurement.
{"formula": "RbLiNp2Se4", "space_group": "Cmcm", "property": "magnetic ground state among collinear orders", "method": {"name": "r²SCAN+rVV10", "program": "dft", "known_error": "On compounds of Ce, Yb and the actinides in our tests, it told rightly whether a magnet has a net moment or is an antiferromagnet in 29 of 41, and gave moments to 30 of 43 that have no magnetic order."}, "notes": ["The moments are spins alone, and a site's is that within a sphere whose radius is about 0.4 of its atom's shortest bond.", "A label such as Se1 counts that element's sites, in the structure's order.", "The values with spin–orbit coupling rest on a further run, with no atom moved and the spins started along c. All the others leave it out. A small change in an actinide's spin doesn't show that the coupling matters little.", "A partly filled 5f shell has several states in r²SCAN, and a calculation can end in one that is up to 0.1 eV per atom above the lowest, with another gap and another ranking of the magnetic orders.", "The moments on neptunium are the spins alone, without the orbital moment, which opposes the spin and is usually as large or larger. The real moments on neptunium, and their order, may be quite different, or they may vanish.", "This is the lowest state found from 13 collinear starts.", "r²SCAN puts the filled 5f levels of neptunium too high and the empty ones too low, so the real gap may be much wider than r²SCAN's.", "With spin–orbit coupling a gap in r²SCAN+rVV10 is usually too narrow, so it needn't be nearer the real one than the gap without."], "structure": {"cell": {"a": 4.284, "b": 14.325, "c": 14.781}, "sites": [["Rb", "4c", 0, 0.1079, 0.25], ["Li", "4c", 0, 0.8338, 0.25], ["Np", "8f", 0, 0.3668, 0.0602], ["Se", "4a", 0, 0, 0], ["Se", "4c", 0, 0.4247, 0.25], ["Se", "8f", 0, 0.263, 0.6099]], "relaxed_in": "r²SCAN+rVV10", "starting_structure": "a calculated one from the Alexandria database"}, "values": {"magnetic_order": "antiferromagnetic", "kind_of_order_is_decided_in_this_method": null, "net_moment_μB_per_formula_unit": 0.0, "site_moments_μB": {"Np": [3.73, -3.73], "Se1": [0.05, -0.05], "Se3": [0.04, -0.04]}, "with_spin_orbit": {"sizes_of_spin_moments_μB": {"Np": 3.59}}, "without_it_on_the_same_k_points": {"sizes_of_spin_moments_μB": {"Np": 3.74}}, "list_of_orders": null}, "ground_state": {"method": "r²SCAN+rVV10", "program": "dft", "energy_above_hull_meV_per_atom": null}, "notes_on_the_results": {"notes": ["Spins are parallel out to 4.35 Å, and opposed in all of the Np–Np pairs at 5.61 Å and in none at 6.01 Å. The spins form (001) layers 1.8 to 5.6 Å apart, two up and two down. The pairs that Se bridges at over 140° are Np–Se–Np at 5.61 Å (147°), all opposed; and Np–Se–Np at 6.01 Å (180°), all parallel.", "The runs that ranked the magnetic orders may have filled the f orbitals differently, so their differences in energy aren't given. Another order may be as low or lower, so the one that is given isn't established.", "A run with spin–orbit coupling can settle in several states, so it was started both afresh and from the saved density of a run without the coupling. The start from the density gives the values with the coupling, since it ended 168 meV per Np atom below the fresh start, which had no gap, or one under 0.05 eV. These starts can't rule out a still lower state. Each run that read the density was on the DFT code, and its time includes a repeat of the run that saved it."]}}